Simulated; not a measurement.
{"formula": "Cs3KW2S8", "space_group": "P-3m1", "property": "effective masses", "method": {"name": "r²SCAN+rVV10 without spin–orbit coupling or phonons, as the bare bands' conductivity masses, averaged over each edge's carriers at 300 K", "program": "The DFT code and BoltzTraP2 26.3.1", "known_error": "In our tests against HSE06 with spin–orbit coupling, r²SCAN's mean masses were 8% off for the electrons of 12 semiconductors and 13% off for the holes of nine, which were mostly too light."}, "notes": ["A carrier's mass is the harmonic mean over directions.", "The distance to the next band is the least at one k-point, among the states within 0.1 eV of the edge.", "The remaining notes are on the crystal's structure and ground state.", "The gap in r²SCAN+rVV10 is typically 20 to 30% too narrow, by our tests."], "values": {"electron_mass_mₑ": 1.7, "electron_masses_by_direction_mₑ": {"in the ab plane": 1.5, "along c": 2.6}, "electron_density_of_states_mass_mₑ": 3.6, "effective_density_of_conduction_states_at_300_K_per_cm3": 1.7e+20, "conduction_bottom_at": "M", "distance_to_the_next_conduction_band_eV": 0.12, "hole_mass_mₑ": 2.7, "hole_masses_by_direction_mₑ": {"in the ab plane": 2.2, "along c": 4.9}, "hole_density_of_states_mass_mₑ": 10, "effective_density_of_valence_states_at_300_K_per_cm3": 8.3e+20, "valence_top_at": "Γ", "distance_to_the_next_valence_band_eV": 0.0}, "structure": {"cell": {"a": 7.376, "c": 9.871}, "sites": [["Cs", "1a", 0, 0, 0], ["Cs", "2d", "1/3", "2/3", 0.3583], ["K", "1b", 0, 0, 0.5], ["W", "2d", "1/3", "2/3", 0.7874], ["S", "2d", "1/3", "2/3", 1.0066], ["S", "6i", 0.1722, 0.8278, 0.7096]], "relaxed_in": "r²SCAN+rVV10", "starting_structure": "a calculated one from the Alexandria database"}, "ground_state": {"method": "r²SCAN+rVV10", "program": "dft", "energy_above_hull_meV_per_atom": 43, "magnetic_order": "none"}, "notes_on_the_results": {"notes": ["The valence band comes within 0.02 eV of its top at M too."]}, "run_times": {"this_property": ["r²SCAN+rVV10 single point with band energies, 5 runs (14 atoms, 18 k-points): from 10 s (bands at 24 k-points) to 38 s (bands at 320 k-points) on 16 vCPUs (Intel Xeon), summing to 95 s.", "BoltzTraP2, band interpolation and Boltzmann transport (14 atoms, 10 bands, 386 irreducible k-points): 5 s on 4 vCPUs (Intel Xeon).", "Together these used 26 vCPU-minutes."]}}